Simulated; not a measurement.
{"formula": "Li5BrO6", "space_group": "C2/m", "property": "refractive index and optical absorption", "method": {"name": "r²SCAN by independent particles, moved to HSE06's gap, without excitons, local fields, phonons or spin–orbit coupling", "program": "dft", "known_error": "In our tests on 54 crystals with direct gaps over 1.2 eV, it missed the refractive index measured below the gap by 3% on average, while Abbe numbers were about a quarter too high, and absorption near the edge was often only half the measured."}, "notes": ["The onsets share the error of HSE06's gap. In our tests on 150 semiconductors to which it gave 1 to 4 eV, HSE06 missed the measured gap by 0.3 eV on average, and was up to about 1 eV too narrow in ionic ones.", "The remaining notes are on the crystal's structure and ground state.", "The gap in r²SCAN is typically 20 to 30% too narrow, by our tests."], "structure": {"cell": {"a": 5.034, "b": 8.633, "c": 4.971, "beta": 110.81}, "sites": [["Li", "2a", 0, 0, 0], ["Li", "4g", 0, 0.3396, 0], ["Li", "4h", 0, 0.1671, 0.5], ["Br", "2d", 0, 0.5, 0.5], ["O", "4i", 0.2816, 0, 0.7133], ["O", "8j", 0.2209, 0.3534, 0.7302]], "relaxed_in": "r²SCAN", "starting_structure": "a guess, made by putting other elements into another crystal's structure, and relaxing or resizing it with learned potentials"}, "values": {"refractive_index_at_long_wavelengths": 1.84, "electronic_permittivity": 3.39, "refractive_index_at_589_nm": 1.88, "refractive_index_at_589_nm_by_polarisation": {"at 5° from a": 1.87, "along b": 1.88, "nearly perpendicular to the ab plane": 1.89}, "birefringence_at_long_wavelengths": 0.013, "birefringence_at_589_nm": 0.016, "abbe_number": 29, "onset_of_direct_absorption_at_1_per_μm_eV": 3.89, "onset_above_band_gap_eV": 0.49, "onset_of_direct_absorption_at_10_per_μm_eV": 4.16, "direct_absorption_at_589_nm_per_μm": 0, "efficiency_of_an_ideal_solar_cell_0.5_μm_thick_by_direct_absorption_percent": 0.2}, "ground_state": {"method": "r²SCAN", "program": "dft", "energy_above_hull_meV_per_atom": 0, "magnetic_order": "none"}, "notes_on_the_results": {"notes": ["Every transition is moved up by 1.34 eV, which makes the least direct gap 3.68 eV, as in HSE06. The band gap in HSE06 is 3.39 eV, and without phonons nothing is absorbed between the two.", "The transition across r²SCAN's least direct gap, at Γ, is forbidden or nearly so: its Kane energy 2|p|²/m is under 0.01 eV. The first transition at that point whose mean Kane energy is 1 eV or more lies 0.46 eV higher.", "Some polarisation reaches 1 per μm at 3.77 eV, and at 3.94 eV all of them do, a spread of 0.17 eV. The first polarisation lies at 52° from c and the last along b, 90° apart.", "Up to 11 eV, the mean ε₂, smoothed by 0.1 eV, has a peak of 1.6 at 5.0 eV."]}, "run_times": {"this_property": ["HSE06 single point with band energies (12 atoms, 100 k-points, bands at 6 k-points): 10 s on 16 vCPUs (AMD EPYC).", "r²SCAN single point with independent-particle optics (12 atoms, 180 k-points, 57 bands, k·p interpolation between the k-points): 17 s on 4 vCPUs (AMD EPYC).", "r²SCAN single point with independent-particle optics (12 atoms, 180 k-points, 1 k-point for the optics, 16 empty bands): 5 s on 4 vCPUs (AMD EPYC).", "Together these used 4.1 vCPU-minutes."]}}